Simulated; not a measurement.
{"formula": "YNi5B2", "space_group": "Immm", "property": "electric field gradients and quadrupole couplings", "method": {"name": "r²SCAN", "program": "our DFT code", "known_error": "In our tests on 74 crystals, 83 quadrupole couplings of various elements lay typically 10% from the measured ones, and within 25% four times in five, though small ones can be far off."}, "notes": ["The gradients are for atoms at rest. Vzz is the tensor's principal value of largest size. A coupling is the size of eQVzz/h, for the isotope's tabulated quadrupole moment Q (Stone, IAEA, INDC(NDS)-0833, 2021). A site's number counts its element's sites in the structure's order."], "caution": "Some of these results are doubtful; see the notes after them.", "structure": {"cell": {"a": 3.451, "b": 6.102, "c": 8.371}, "sites": [["Y", "2a", 0, 0, 0], ["Ni", "2d", 0.5, 0, 0.5], ["Ni", "8l", 0, 0.1911, 0.3407], ["B", "4j", 0.5, 0, 0.2624]], "relaxed_in": "r²SCAN", "starting_structure": "a calculated one from the Alexandria database"}, "values": {"sites": {"Y": {"Vzz_1e21_V_per_m2": 2.2, "asymmetry": 0.12}, "Ni1": {"Vzz_1e21_V_per_m2": -2.19, "asymmetry": 0.45, "isotope": "61Ni", "quadrupole_coupling_size_MHz": 8.56, "highest_NQR_line_MHz": 4.42}, "Ni2": {"Vzz_1e21_V_per_m2": 1.98, "asymmetry": 0.96, "isotope": "61Ni", "quadrupole_coupling_size_MHz": 7.76, "highest_NQR_line_MHz": 4.44}, "B": {"Vzz_1e21_V_per_m2": 0.47, "asymmetry": 0.04, "Vzz_axis": "along a", "isotope": "11B", "quadrupole_coupling_size_MHz": 0.462, "highest_NQR_line_MHz": 0.231}}}, "ground_state": {"method": "r²SCAN", "program": "our DFT code", "energy_above_hull_meV_per_atom": 19, "magnetic_order": "none"}, "notes_on_the_results": {"notes": ["By Löwdin's projections, B's p orbital along the axis of Vzz holds 0.90 electrons, and the two across it 0.98 each on average. These counts move charge from anions to cations, so they compare only between sites with like neighbours, and to about 0.03 electron. In our tests an imbalance of under 0.2 electron followed the gradient poorly.", "The gradient at Ni1 and Ni2 is less sure than the known error says. In our repeats of gradients over 0.3 × 10²¹ V/m² that passed our other checks, our DFT code's and VASP's sizes differed by over a quarter at 17 of 48 sites of Ni and 12 of 44 of Ir, against 4% of all others.", "At Y, Ni1 and Ni2, a coarser mesh of k-points may change the gradient by up to a quarter, or by 0.04 × 10²¹ V/m² where it is small.", "Where the asymmetry is near 1, Vzz's sign and axis say little."]}, "run_times": {"this_property": ["Our DFT code, r²SCAN single point with electric field gradients, 2 runs (8 atoms): 16 s (2,160 k-points) and 24 s (4,608 k-points) on 16 vCPUs (AMD EPYC).", "Our DFT code, r²SCAN single point (8 atoms, 1,152 k-points): 50 s on 4 vCPUs (AMD EPYC).", "Together these used 14 vCPU-minutes."]}}